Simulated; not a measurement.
{"formula": "BSb", "space_group": "F-43m", "property": "an insulator's gap by GW with its levels iterated, and r²SCAN's screening held", "method": {"name": "evGW₀, starting from the crystal as relaxed in r²SCAN", "program": "VASP 6.6.1; our DFT code", "as_run": ["evGW₀, by VASP on top of our DFT code's G₀W₀, on the structure that r²SCAN relaxed in our DFT code, without spin–orbit coupling or phonons. The levels in G are iterated, while the orbitals and the screening stay r²SCAN's."], "by_quantity": ["band gap, least direct gap: evGW₀"], "in_general": "The quasiparticle levels are put back into the Green's function until they reproduce themselves, while the orbitals and the screening stay r²SCAN's. That suits s and p semiconductors, and fails where r²SCAN's bands are poor. Spin–orbit coupling and phonons are left out. On nine simple solids it missed measured gaps, with phonons' effect removed, by 0.1 eV on average and 0.4 at worst. Our DFT code calculates the first step and VASP the further cycles. Our own scripts extrapolate the first step in plane waves and k-points, add the cycles' change, and interpolate onto denser bands."}, "notes": ["evGW₀, by VASP on top of our DFT code's G₀W₀, on the structure that r²SCAN relaxed in our DFT code, without spin–orbit coupling or phonons. The levels in G are iterated, while the orbitals and the screening stay r²SCAN's.", "Convergence: the first step is our DFT code's, extrapolated in its k-mesh and basis. What the cycles add to it is VASP's, on 64 k-points with the screening cut off at 100 eV. The numerical error is about ±0.08 eV, its largest part from the first step's extrapolations."], "values": {"band_gap_by_evGW₀_in_eV": 1.35, "least_direct_gap_by_evGW₀_in_eV": 3.4}, "structure": {"cell": {"a": 5.248}, "sites": [["B", "4a", 0, 0, 0], ["Sb", "4c", 0.25, 0.25, 0.25]], "relaxed_in": "r²SCAN", "starting_structure": "a calculated one from the Materials Project"}, "notes_on_the_results": {"notes": ["Band gap by evGW₀: 1.35 eV, indirect, from Γ to X. The least direct gap is 3.40 eV, at Γ.", "Between the two edge states r²SCAN gives a gap of 0.86 eV, one step of GW from it gives 1.31 and evGW₀ gives 1.35.", "One step keeps only the share Z of the correction, 0.79 at the top and 0.81 at the bottom, and iterating the levels restores part of the rest.", "Spin–orbit coupling narrows r²SCAN's gap by 0.09 eV, which isn't included."], "on_the_method": {"caveats": ["The numerical error is about ±0.08 eV, its largest part from the first step's extrapolations."], "uncertainty_of_the_calculation": {"band gap": "0.08 eV"}}}, "run_times": {"this_calculation": ["Our DFT code, G₀W₀@r²SCAN quasiparticle energies with their ground state, 6 runs (2 atoms): from 6 s (16 k-points, 91 bands, 100 eV screening cutoff) to 69 s (16 k-points, 1,218 bands, 600 eV screening cutoff) on 4 vCPUs (Intel Xeon), summing to 2.6 min.", "Our DFT code, r²SCAN single point with band energies, 2 runs (2 atoms, 9×9×9 k-mesh): 13 s (bands at 1 k-point) and 14 s (bands at 25 k-points) on 4 vCPUs (Intel Xeon).", "Our DFT code, r²SCAN+SOC single point with band energies (2 atoms, 432 k-points, with a search for the band edges over many further k-points): 21 s on 4 vCPUs (Intel Xeon)."]}}